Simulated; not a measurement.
{"formula": "MgZnMnO4", "space_group": "Imma", "property": "lattice thermal conductivity", "of": {"temperature_K": 300}, "method": {"name": "the phonons' Boltzmann equation with three-phonon, four-phonon and isotope scattering but none by spins, and wave-like tunnelling between branches, on forces from r²SCAN+U", "program": "The DFT code, phono3py 4.13 and FourPhonon 1.3, with our own scripts for the force constants", "known_error": "In our test of r²SCAN near 300 K on 44 crystals that are bonded in three dimensions, it lay typically 13% above single crystals' measured values and 50% above polycrystals', and one in ten was off by a factor of 2. None of those was a metal or a magnet, or held hydrogen."}, "notes": ["The conductivity is a mean over directions, for the perfect lattice as it is at 0 K, whether or not that survives to this temperature.", "The force constants were fitted to the forces in 50 randomly displaced supercells, with Born charges found by perturbation theory with PBEsol+U, on the crystal as relaxed in that, with a U of 3.9 eV on Mn.", "The forces are those of the antiferromagnetic state that was calculated, at 0 K. Heat that the spins carry is left out, and so is their scattering of phonons. That scattering would lower the lattice's part, above all where the spins are disordered. In our test at 300 K, MnF₂, MnO and MnTe, and NiO and Fe₂O₃ with a U, came out at 0.7 to 1.4 times their measured conductivities, but Cr₂O₃ at 3.4 times.", "The strongest bonds set the cubic forces' share, which says little of a loosely held atom.", "The carriers' medians are weighted by the heat that each mode carries, and that of the free path needn't be the product of the other two. These medians follow whichever modes still carry the heat, so more scattering can raise them.", "Branches are counted from the lowest at each wavevector.", "The phonons' mesh has 490 wavevectors, and a listed mode's share of the heat is that of all its equivalent wavevectors together. The modes nearest Γ also stand for the longer waves that the mesh misses, so their shares, and those of the lowest frequencies, depend on the mesh.", "Tunnelling between branches is in the conductivity, and is left out of the shares of the heat and of the medians.", "The crystal is taken as perfectly ordered, and any mixing of its elements on one kind of site, as in a solid solution, would usually lower the conductivity, and greatly if their masses differ widely.", "An element's sites are numbered in the order in which the structure lists them.", "The heat capacity and the diffusivity too are the vibrations' alone.", "Wavevectors q are in the reciprocal axes of the conventional cell.", "The remaining notes are on the crystal's structure and ground state.", "In our tests on oxides, the gap in r²SCAN with a U missed measured ones by 0.5 eV on average, and was about as often too wide as too narrow.", "r²SCAN+U can choose the wrong magnetic order, or give one to a crystal that really has none."], "values": {"conductivity_W_per_m_K": 20, "conductivity_by_axis_W_per_m_K": {"a": 23, "b": 17, "c": 19}, "isotopically_pure_conductivity_W_per_m_K": 20, "conductivity_in_100_nm_grains_W_per_m_K": 10, "conductivity_by_axis_within_one_100_nm_grain_W_per_m_K": {"a": 12, "b": 9.3, "c": 9.1}, "frequency_below_which_heat_is_carried_in_100_nm_grains_cm-1": {"50%": 111, "90%": 338}, "percent_of_heat_by_the_lowest_three_branches_in_100_nm_grains": 64, "lattice_thermal_diffusivity_mm2_per_s": 6.6, "isochoric_heat_capacity_MJ_per_m3_K": 2.95, "heat_carriers": {"median_free_path_nm": 100, "median_speed_km_per_s": 4.0, "median_lifetime_ps": 21, "percent_of_heat_capacity_that_carries_half_the_heat": 0.72}, "frequency_below_which_heat_is_carried_cm-1": {"50%": 80, "90%": 246}, "percent_of_heat_by_frequency_cm-1": {"0 to 50": 24, "50 to 100": 41, "100 to 150": 17, "150 to 200": 3, "200 to 250": 6, "250 to 300": 3, "300 to 350": 2, "over 350": 5}, "percent_of_heat_by_branch": {"1": 24, "2": 38, "3": 19, "4": 1, "5": 1, "6": 1, "7 to 42": 17}, "modes_that_carry_the_most_heat": [{"branch": 2, "at": "q = (0, 0, 1/5)", "equivalent_wavevectors": 2, "frequency_cm-1": 37, "speed_km_per_s": 4.6, "lifetime_ps": 200, "percent_of_heat": 4.6}, {"branch": 2, "at": "q = (1/7, 0, 0)", "equivalent_wavevectors": 2, "frequency_cm-1": 38, "speed_km_per_s": 4.6, "lifetime_ps": 160, "percent_of_heat": 3.9}, {"branch": 3, "at": "q = (1/7, 0, 0)", "equivalent_wavevectors": 2, "frequency_cm-1": 66, "speed_km_per_s": 7.8, "lifetime_ps": 46, "percent_of_heat": 3.2}, {"branch": 2, "at": "q = (1/7, 1/7, 1/5)", "equivalent_wavevectors": 8, "frequency_cm-1": 64, "speed_km_per_s": 4.4, "lifetime_ps": 42, "percent_of_heat": 2.8}, {"branch": 2, "at": "q = (0, 1/7, 1/5)", "equivalent_wavevectors": 4, "frequency_cm-1": 45, "speed_km_per_s": 4.0, "lifetime_ps": 83, "percent_of_heat": 2.5}, {"branch": 3, "at": "q = (1/7, 0, 1/5)", "equivalent_wavevectors": 4, "frequency_cm-1": 89, "speed_km_per_s": 7.4, "lifetime_ps": 21, "percent_of_heat": 2.2}, {"branch": 2, "at": "q = (1/7, 1/7, 0)", "equivalent_wavevectors": 4, "frequency_cm-1": 52, "speed_km_per_s": 4.3, "lifetime_ps": 54, "percent_of_heat": 2.0}, {"branch": 1, "at": "q = (1/7, 1/7, 0)", "equivalent_wavevectors": 4, "frequency_cm-1": 51, "speed_km_per_s": 4.3, "lifetime_ps": 53, "percent_of_heat": 1.9}], "heat_capacity_weighted_anharmonic_linewidth_percent_of_frequency": 0.89, "cubic_forces_at_classical_thermal_displacements_percent_of_harmonic": 15, "four_phonon_percent_of_heat_carrying_phonons_scattering": 5, "tunnelling_percent_of_conductivity": 2}, "structure": {"cell": {"a": 5.843, "b": 5.84, "c": 8.369}, "sites": [["Mg", "4a", 0, 0, 0], ["Zn", "4e", 0, 0.25, 0.6084], ["Mn", "4c", 0.25, 0.25, 0.25], ["O", "8h", 0, 0.0298, 0.2486], ["O", "8i", 0.2342, 0.25, 0.0254]], "relaxed_in": "r²SCAN+U (U = 1.7 eV on Mn)", "starting_structure": "a guess, made by putting other elements into another crystal's structure, and relaxing or resizing it with learned potentials"}, "ground_state": {"method": "r²SCAN+U", "program": "dft", "energy_above_hull_meV_per_atom": 0, "magnetic_order": "antiferromagnetic"}, "notes_on_the_results": {"notes": ["The conductivity would be 5% higher without four-phonon scattering, and unchanged in the relaxation-time approximation.", "Our own correction for the longest sound waves, which phono3py's mesh samples poorly, gives 16% of the conductivity.", "The grains' walls are taken to scatter every phonon. The conductivity in grains includes 0.40 W/(m K) of tunnelling, which was calculated again with the walls' scattering added to the modes' widths. The values by axis within one grain include tunnelling.", "By the fitted force constants, the lowest optical mode at Γ is 152 cm⁻¹, moving the atoms mostly along b, with 64% of its kinetic energy on Zn, 20% on O (14% on O2) and 11% on Mg; and the lowest mode of the waves that double the cell, at q = (0, 1/2, 1/2), is 96 cm⁻¹, with 36% of its kinetic energy on Zn, 31% on Mn and 27% on O (14% on O1 and 13% on O2). A mode can be low because its atoms are heavy, so these shares needn't show which atom is held most loosely.", "A separate calculation of its harmonic spectrum, by frozen waves, found no imaginary mode at its own wavevectors."]}, "run_times": {"this_property": ["Drawing of randomly displaced supercells: 3 s on 4 vCPUs (AMD EPYC).", "r²SCAN+U single point, 54 runs (spin-polarised): from 25 s (112 atoms, 4 k-points) to 2.2 min (140 atoms, 12 k-points) on 16 vCPUs (AMD EPYC), summing to 52 min.", "PBEsol+U single point (28 atoms, 36 k-points, spin-polarised): 17 s on 4 vCPUs (AMD EPYC).", "PBEsol+U single point (28 atoms, 150 k-points, spin-polarised): 13 s on 16 vCPUs (AMD EPYC).", "PBEsol+U relaxation (28 atoms, 36 k-points, spin-polarised, 5 steps): 10 s on 16 vCPUs (AMD EPYC).", "PBEsol+U single point with band energies, 4 runs (28 atoms, 150 k-points, spin-polarised): from 13 s (bands at 10 k-points) to 21 s (bands at 74 k-points) on 16 vCPUs (AMD EPYC), summing to 71 s.", "PBEsol+U DFPT permittivity and Born charges with their ground state (28 atoms, 90 k-points, further k-points of its own for the field's response, spin-polarised): 62 s on 16 vCPUs (AMD EPYC).", "phono3py and FourPhonon, phonon Boltzmann transport with three-phonon scattering and randomly sampled four-phonon processes, after a fit of force constants to given forces (14 atoms, 490 three-phonon q-points): 3.7 min on 16 vCPUs (AMD EPYC).", "Together these used 16 vCPU-hours."]}}